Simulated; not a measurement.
{"formula": "Al3CrS6", "space_group": "R3", "property": "band gap and magnetic moments under pressure", "method": {"name": "r²SCAN, from cells of slightly less and more volume with the shape and atoms relaxed, at 0 K", "program": "dft", "known_error": "In our tests of r²SCAN on nine mostly stiff crystals without moments, the gap's dE/d ln V was on average 1.0 eV from the measured one and its dE/dP 7 meV per GPa, though a soft crystal's error per GPa can be many times that, and those tests say nothing of a magnet's slopes."}, "notes": ["The remaining notes are on the crystal's structure and ground state.", "r²SCAN can choose the wrong magnetic order, or give one to a crystal that really has none."], "caution": "Some of these results are doubtful; see the notes after them.", "structure": {"cell": {"a": 6.009, "c": 16.947}, "sites": [["Al", "3a", 0, 0, 0], ["Al", "3a", 0, 0, 0.1782], ["Al", "3a", 0, 0, 0.4976], ["Cr", "3a", 0, 0, 0.8225], ["S", "9b", 0.0099, 0.3216, 0.0878], ["S", "9b", 0.0208, 0.6771, 0.5778]], "relaxed_in": "r²SCAN", "starting_structure": "a calculated one from the Alexandria database"}, "values": {"gap_slope_with_pressure_meV_per_GPa": 2.7, "gap_slope_with_log_volume_eV": -0.21, "least_direct_gap_slope_with_log_volume_eV": 0.35, "log_moment_slope_with_log_volume": 0.24, "hydrostatic_bulk_modulus_GPa": 78.6}, "ground_state": {"method": "r²SCAN", "program": "dft", "energy_above_hull_meV_per_atom": 38, "band_gap_eV": 2.26, "magnetic_order": "antiferromagnetic"}, "notes_on_the_results": {"notes": ["With 2% less and more volume (steps of 0.02 in ln V), and the shape and atoms relaxed, in the same magnetic order, the pressure changes by +1.64 and −1.51 GPa, which is a bulk modulus of 78.6 GPa. Each 1% of volume changes a by 0.29% and c by 0.42%.", "The r²SCAN gap changes by +4 meV when squeezed and by −5 meV when stretched, so dE/d ln V is −0.21 eV and dE/dP is 2.7 meV per GPa.", "The least direct gap changes by −8 meV when squeezed and by +6 meV when stretched, so its dE/d ln V is 0.35 eV and its dE/dP is −4.5 meV per GPa.", "The integral of the spin density's size, which is 0.36 μB per atom, changes by −0.48% when squeezed and by +0.48% when stretched, so d ln m/d ln V is 0.24.", "A slope of under 1 eV in the volume is within the method's error, so even its sign is unsure.", "The remaining notes are on the crystal's structure and ground state.", "Without a U, the gap in r²SCAN of a compound with moments on an open d shell can be several times too narrow."]}, "run_times": {"this_property": ["r²SCAN relaxation in a fixed cell, 9 runs (20 atoms, 108 k-points, spin-polarised): from 34 s (2 steps) to 73 s (4 steps) on 16 vCPUs (AMD EPYC), summing to 7.9 min.", "r²SCAN single point with band energies, 3 runs (20 atoms, 108 k-points, bands at 68 k-points, spin-polarised): 45 to 73 s each on 16 vCPUs (AMD EPYC), summing to 2.8 min.", "Together these used 2.8 vCPU-hours."]}}